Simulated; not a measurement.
{"formula": "KBaFeF6", "space_group": "P312", "property": "refractive index and optical absorption", "method": {"name": "r²SCAN+U by independent particles, moved to HSE06's gap, without excitons, local fields, phonons or spin–orbit coupling", "program": "dft", "known_error": "We have no test on magnets, and in our tests on 54 other crystals with direct gaps over 1.2 eV, it missed the refractive index measured below the gap by 3% on average."}, "notes": ["In a magnet one shift for all transitions is crude, and those within an ion's own shell, which colour many such crystals, are missing.", "The onsets share the error of HSE06's gap. In our tests on 44 magnetic insulators of 3d metals, HSE06 missed the measured gap, mostly an edge of absorption, by 0.7 eV on average, and was usually too wide.", "The remaining notes are on the crystal's structure and ground state.", "In our tests on five chlorides and bromides, the gap in r²SCAN with a U was up to 1.5 eV too narrow. We have tested no fluoride, whose gap may be several eV too narrow.", "r²SCAN+U can choose the wrong magnetic order, or give one to a crystal that really has none."], "caution": "The crystal's structure or ground state is in some doubt; see the notes after the results.", "structure": {"cell": {"a": 5.998, "c": 5.22}, "sites": [["K", "1a", 0, 0, 0], ["Ba", "1d", "1/3", "2/3", 0.5], ["Fe", "1e", "2/3", "1/3", 0], ["F", "6l", 0.4083, 0.0579, 0.7864]], "relaxed_in": "r²SCAN+U (U = 2.5 eV on Fe)", "starting_structure": "a calculated one from the Alexandria database"}, "values": {"refractive_index_at_long_wavelengths": 1.45, "electronic_permittivity": 2.11, "refractive_index_at_589_nm": 1.46, "refractive_index_at_589_nm_by_polarisation": {"across c": 1.47, "along c": 1.46}, "birefringence_at_long_wavelengths": 0.009, "birefringence_at_589_nm": 0.009, "abbe_number": 58, "onset_of_direct_absorption_at_1_per_μm_eV": 5.48, "onset_above_band_gap_eV": 0.01, "onset_of_direct_absorption_at_10_per_μm_eV": 6.47, "direct_absorption_at_589_nm_per_μm": 0, "efficiency_of_an_ideal_solar_cell_0.5_μm_thick_by_direct_absorption_percent": 0.0}, "ground_state": {"method": "r²SCAN+U", "program": "dft", "energy_above_hull_meV_per_atom": 70, "magnetic_order": "antiferromagnetic", "kind_of_order_is_decided_in_this_method": false}, "notes_on_the_results": {"notes": ["Every transition is moved up by 1.34 eV, which makes the least direct gap 5.47 eV, as in HSE06. That is also its band gap, to within 0.02 eV.", "The transition across r²SCAN+U's least direct gap is forbidden or nearly so: its Kane energy 2|p|²/m is under 0.01 eV. No transition at that point up to 3.0 eV higher has a mean Kane energy of 1 eV.", "The polarisations' onsets lie close together: their spread, from where one reaches 1 per μm to where all do, is 0.01 eV.", "Up to 12 eV, the mean ε₂, smoothed by 0.1 eV, has peaks of 1.9 at 6.7 eV, 1.2 at 7.7 eV, 2.8 at 8.9 eV and 1.7 at 11.4 eV.", "The remaining notes are on the crystal's structure and ground state.", "The magnetic order is undecided, since the lowest states are too close to rank with confidence.", "The gap depends on the order: in r²SCAN+U and on the same k-points, another state, with a net moment of 5.0 μB per formula unit, has a gap that is 0.13 eV narrower."]}, "run_times": {"this_property": ["HSE06 single point with band energies (18 atoms, 32 k-points, bands at 2 k-points, spin-polarised): 50 s on 16 vCPUs (AMD EPYC).", "r²SCAN+U single point with independent-particle optics (18 atoms, 150 k-points, 75-point k-mesh for the optics, 162 bands, k·p interpolation between the k-points, spin-polarised): 26 s on 16 vCPUs (AMD EPYC).", "r²SCAN+U single point with independent-particle optics (18 atoms, 150 k-points, 1 k-point for the optics, 55 empty bands, spin-polarised): 49 s on 16 vCPUs (Intel Xeon).", "Together these used 33 vCPU-minutes."]}}